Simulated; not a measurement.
{"formula": "Zr5AlPb2", "space_group": "I4/mcm", "property": "surface energy and work function", "of": {"face": "(1 1 0)", "terminations": ["Zr2Pb2, with 2 Zr at 1.70 Å beneath it as cut", "2 Zr, with Pb at 0.94 Å beneath it as cut"]}, "method": {"name": "r²SCAN on a slab", "program": "dft", "known_error": "In our r²SCAN tests on four faces of Fe and Ni, work functions were 0.25 to 1.0 eV too low, and Fe's mean surface energy matched measurement; other magnets' are untested."}, "notes": ["The slab was started in the crystal's magnetic order, and no other was tried at the face.", "The surface stress is rough: in our test on one face of a metal, it went from 0.8 to 1.9 N/m with the mesh and the thickness.", "The cut breaks 22.4 Zr–Pb (2.98 to 3.28 Å) and 22.4 Zr–Zr (3.40 to 3.65 Å) bonds per nm², for the two new faces together.", "The slab's two sides differ, so its energy and stress are their means, and any pair of numbers is in the order of the terminations.", "The slab is bare and stoichiometric. A learned potential (PET-OMat) chose its cut and starting positions, from which r²SCAN relaxed it, with its middle held. A reconstruction may have been missed, and no other thickness was tried.", "The values leave out spin–orbit coupling."], "caution": "The crystal's structure or ground state is in some doubt; see the notes after the results.", "values": {"mean_surface_energy_J_per_m2": 1.43, "work_function_eV": [4.1, 3.6], "mean_tensile_surface_stress_averaged_over_directions_N_per_m": 1.7, "outer_atoms_move_out_from_slab_middle_A": [{"Zr": -0.19, "Pb": 0.07}, {"Zr": -0.14}]}, "structure": {"cell": {"a": 11.329, "c": 5.573}, "sites": [["Zr", "4b", 0, 0.5, 0.25], ["Zr", "16k", 0.0756, 0.2122, 0], ["Al", "4a", 0, 0, 0.25], ["Pb", "8h", 0.1645, 0.6645, 0]], "relaxed_in": "r²SCAN", "starting_structure": "a calculated one from the Materials Cloud three-dimensional crystals database, as copied in the data set Massive Atomic Diversity", "slab": {"atoms": 32, "thickness_A": 16.0, "surface_cell": {"a": 5.57, "b": 8.48, "gamma": 70.8}}}, "ground_state": {"method": "r²SCAN", "program": "dft", "energy_above_hull_meV_per_atom": 0, "magnetic_order": "ferromagnetic", "kind_of_order_is_decided_in_this_method": false}, "notes_on_the_results": {"notes": ["The remaining notes are on the crystal's structure and ground state.", "The magnetic order is undecided, since the lowest states are too close to rank with confidence. DFT often gives a metal weak moments that the real one lacks, so this one's may not be real."]}, "run_times": {"this_property": ["The learned potential PET-OMat, first guess at the structure, which DFT may not use (16 atoms): 7 s on 4 vCPUs (AMD EPYC).", "The learned potential PET-OMat, screening and relaxations of candidate slabs, 3 runs (at most 96 atoms): from 78 s (1 face) to 3.9 min (12 faces) on 16 vCPUs (AMD EPYC), summing to 7.2 min.", "r²SCAN relaxation in a fixed cell, 3 runs (spin-polarised, cell with vacuum): from 2.3 min (32 atoms, 28 k-points, 5 steps) to 21 min (48 atoms, 25 k-points, 8 steps) on 16 vCPUs, summing to 26 min.", "r²SCAN single point, 6 runs (spin-polarised): from 2.4 min (32 atoms, 50 k-points, cell with vacuum) to 10 min (32 atoms, 100 k-points, cell with vacuum) on 16 vCPUs, summing to 31 min.", "Together these used 17 vCPU-hours.", "These runs were for 3 cuts of its faces together."]}}